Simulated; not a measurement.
{"compound": "W(C5H4tBu)2H2", "formula": "C18H28W", "g_per_mol": 428.3, "ligands_with_charges_guessed_from_their_bond_lengths": {"C5H4tBu": "CC(C)(C)c1cc[cH-]c1, bound by 5 C in the start", "H": "[H-], bound by 1 H in the start"}, "crystal": "This packing is hypothetical. The start is the measured structure of Mo(C5H4tBu)2H2 (at 243 K, Shin et al., 2001, doi:10.1039/b100372k; COD 7010563), with its Mo replaced by W. A real crystal of the compound, if there is one, may pack or join in another way, which would probably make it less volatile. As it's used here, it's in P-1 and is made of molecules, with 2 C18H28W in a primitive cell.", "method": "Plane-wave PAW DFT in VASP 6.6.1, at 520 eV, without spin–orbit coupling. rev-vdW-DF2 relaxed the crystal, with its cell and in its starting symmetry unless a mode at Γ proved clearly unstable, and the free molecule. r²SCAN-D4, r²SCAN+rVV10 and, in all but the dearest crystals, PBE0-D4 are single points on those structures. The compound is taken to stay this crystal and to evaporate whole: melting, other crystal forms, the loss of a ligand and decomposition weren't calculated, so a value doesn't show that it can be sublimed. Each molecule is in a cube that keeps it over 9 Å from its images, with a dipole correction. The crystal's k-mesh is 2×2×2 for its energies, in a primitive cell of 8.0×10.2×11.1 Å. PBE0's exact exchange is cut off at 7 Å in both phases. No larger or smaller molecule was tried in the vapour. Every method shares rev-vdW-DF2's harmonic vibrations. The crystal has no thermal expansion or disorder, which overstates the entropy of sublimation and the pressure. The gas is ideal, with one conformer and any mirror image. Above its melting point the real pressure is the liquid's, which is lower. The vibrations come from finite differences, of 0.007 Å in the gas and 0.007 Å in the crystal, in a cell of 282 atoms at one k-point, with Phonopy and no dipole–dipole correction. Imaginary modes count as real, and none as under 8 cm⁻¹. By our own approximation, each group that can turn has a weak further spring, so that its entropy tends to a free rotor's and doesn't grow without limit.", "known_errors": ["In a check against measurements, rev-vdW-DF2 met our marks for enthalpies and temperatures, but missed our mark for changes between like compounds. They're mostly halides, carbonyls, cyclopentadienyls and β-diketonates, with no amide or alkoxide. Some vibrations, single points and gases' shapes were redone after its first scores.", "On 69 measured crystals the enthalpy's mean error was 13% in rev-vdW-DF2, 13% in r²SCAN-D4, 19% in r²SCAN+rVV10 and 11% in PBE0-D4, with biases of +8%, +3%, +17% and +3%. Part of that is the measurements', as two of one compound differ by 13% on average, in the 39 that have several. In rev-vdW-DF2 the change between 92 like pairs was off by 14 kJ/mol (81% of its mean size), with the right sign in 40 of the 53 changes of 10 kJ/mol or more.", "On 29, the kelvins at which a measured pressure is reached were off by 8%, 12%, 8% and 12%, in that order of methods, and the pressures by a mean 1.0, 1.6, 1.0 and 1.7 powers of ten. For the 16 metal-organics, hypothetical packings included, log10 of the calculated pressure over the measured one averaged +1.2, +1.9, +0.1 and +2.4, and 9 M(acac)3's entropies of sublimation were 12 to 20% too high, which r²SCAN+rVV10's high enthalpies offset.", "Hypothetical packings were off by 24% in 25 enthalpies and 15% in 6 temperatures, in rev-vdW-DF2. The worst temperature, ZrBr4's, was off by -44%.", "A second DFT program, our DFT code, repeated 44 early crystals' static energies on the same structures. It differed by a mean 1.5% in r²SCAN+rVV10, but was always lower in rev-vdW-DF2: by 4 to 7% for compounds with carbon, and by up to 18% for halides.", "In small crystals, 680 eV (six tested) or finer grids (five) moved the static energies by 0.6% at most. Another 3 Å on the least vacuum and the mesh's least repeat (eleven) moved them by up to 0.3%, or 2% in SbI3. A larger cell for the vibrations moved six crystals' entropies by up to 1.6%, and their lowest optical modes by up to 7%, but in 39 whose first cell had forces of over 0.04 eV/Å it moved the entropy by up to 6%, and in 17 of those a low mode by 10 to 58%. ", "For a random 30 early molecules of over 35 atoms, a longer search of the gas's shapes, from another seed, gained at most 0.6 kJ/mol (0.3% of the static energy). "], "spin": {"net_unpaired_electrons": "0", "about": "No other spin of the crystal's own molecule was calculated."}, "sublimation": [{"change": "W(C5H4tBu)2H2, crystal → W(C5H4tBu)2H2, gas", "static_energy_kJ_per_mol": {"rev-vdW-DF2": 121.9, "r²SCAN-D4": 107.7, "r²SCAN+rVV10": 126.2, "PBE0-D4": 105.7, "range": "20.5 kJ/mol, 18% of their mean size"}, "enthalpy_at_298_K_kJ_per_mol": {"rev-vdW-DF2": 116.9, "r²SCAN-D4": 102.8, "r²SCAN+rVV10": 121.2, "PBE0-D4": 100.7, "range": "20.5 kJ/mol, 19% of their mean size"}, "entropy_at_298_K_and_1_bar_J_per_mol_K": 231, "zero_point_change_kJ_per_mol": -3.6}], "vapour_pressure_over_the_crystal": {"°C": [25, 75, 125, 175], "log10_Pa": {"r²SCAN-D4": [-0.9, 1.6, 3.6, 5.0], "r²SCAN+rVV10": [-4.2, -1.1, 1.1, 2.9], "PBE0-D4": [-0.6, 2.0, 3.8, 5.3]}, "K_at_which_it_is_133_Pa_(1_Torr)": {"rev-vdW-DF2": 409, "r²SCAN-D4": 359, "r²SCAN+rVV10": 425, "PBE0-D4": 352, "range": "73 K, 19% of their mean size"}}, "parts_of_the_first_static_energy_kJ_per_mol": {"parting_the_rigid_molecules_in_rev-vdW-DF2": 124.0, "their_relaxing_in_the_gas_in_rev-vdW-DF2": -2.2, "the_D4_term_of_r²SCAN-D4": 74.4, "the_D4_term_of_PBE0-D4": 119.7}, "in_rev-vdW-DF2": {"mean_bonds_Å": {"relaxed_crystal": {"W–C": 2.3}, "gas": {"W–C": 2.298}}, "crystal": {"density_g_per_cm3": 1.801, "short_contacts_between_molecules_Å": {"H···H": 2.05, "C···H": 2.78, "C···C": 3.47, "W···C": 4.25}, "lowest_optical_modes_at_Γ_cm-1": "27 39 51 52 61 62 64 67 68 75 76 80", "space_group": "P-1", "hall_symbol": "-P 1", "cell_Å_and_degrees": [7.981, 10.155, 11.138, 78.907, 72.405, 67.112], "fractional_sites": "W 0.4522 0.3942 0.2917; C 0.1655 0.1262 0.3569; C 0.2929 0.1630 0.1225; C 0.4490 0.9358 0.2425; C 0.0793 0.6283 0.0912; C 0.0251 0.8557 0.1784; C 0.9258 0.6623 0.3203; C 0.3452 0.0991 0.2486; C 0.0766 0.6916 0.2066; C 0.6637 0.2046 0.3748; C 0.7370 0.2275 0.2402; C 0.4987 0.5805 0.3443; C 0.5905 0.5571 0.2132; C 0.5067 0.1612 0.3917; C 0.6215 0.2004 0.1767; C 0.3009 0.6275 0.3557; C 0.4483 0.5876 0.1462; C 0.4801 0.1576 0.2717; C 0.2679 0.6325 0.2357; H 0.1970 0.0771 0.4486; H 0.0732 0.0784 0.3396; H 0.0887 0.2423 0.3640; H 0.2171 0.2797 0.1230; H 0.2024 0.1128 0.1061; H 0.4182 0.1437 0.0420; H 0.5799 0.9122 0.1663; H 0.3601 0.8856 0.2243; H 0.4858 0.8847 0.3323; H 0.1883 0.6439 0.0075; H 0.1069 0.5122 0.1108; H 0.9422 0.6810 0.0676; H 0.0152 0.9052 0.2613; H 0.1303 0.8833 0.0979; H 0.8875 0.9048 0.1553; H 0.9594 0.5462 0.3460; H 0.7882 0.7075 0.2976; H 0.9121 0.7116 0.4043; H 0.7218 0.2100 0.4496; H 0.8616 0.2550 0.1944; H 0.5633 0.5745 0.4195; H 0.7408 0.5267 0.1706; H 0.4188 0.1379 0.4827; H 0.6450 0.2010 0.0753; H 0.1922 0.6521 0.4436; H 0.4734 0.5879 0.0446; H 0.2572 0.3956 0.2574; H 0.3007 0.3962 0.4374"}, "gas": {"W(C5H4tBu)2H2": {"search": "The learned potential OrbMol-v2 relaxed 24 shaken starts, with any groups turned, and no other isomer tried. DFT relaxed the shape that it has in the crystal's start, and the potential's lowest. They ended within 0.3 kJ/mol. One ring was then turned halfway to its next atom and it was relaxed again, which gained under 0.3 kJ/mol, if anything.", "ligand_atoms_at_bonding_distance": "W has 10 C and 2 H", "dipole_D": 0.96, "symmetry_within_0.3_Å": {"symmetry_number": 1}, "lowest_modes_cm-1": "30 44 47 61 107 114 152 195 198 200 220 237", "structure_Å": "W -0.207 0.565 -0.004; C 0.213 -2.036 -3.012; C -0.930 -3.250 -1.144; C -2.259 -2.463 -3.119; C 2.029 -2.142 2.008; C 3.458 -0.323 2.971; C 3.516 -0.799 0.508; C -1.076 -2.128 -2.181; C 2.613 -0.747 1.748; C -1.842 1.483 -1.276; C -2.417 0.788 -0.149; C 0.484 2.354 1.202; C -0.411 1.538 1.987; C -1.238 0.485 -2.107; C -2.132 -0.621 -0.292; C 1.664 1.572 0.985; C 0.221 0.259 2.214; C -1.415 -0.802 -1.524; C 1.520 0.297 1.603; H 0.132 -1.279 -3.807; H 0.414 -3.005 -3.496; H 1.069 -1.773 -2.374; H -0.126 -3.020 -0.430; H -0.688 -4.197 -1.652; H -1.863 -3.405 -0.580; H -3.201 -2.533 -2.553; H -2.084 -3.428 -3.621; H -2.380 -1.688 -3.891; H 1.439 -2.170 2.937; H 1.381 -2.455 1.176; H 2.845 -2.875 2.112; H 3.912 0.668 2.812; H 2.838 -0.272 3.880; H 4.268 -1.050 3.145; H 2.936 -1.074 -0.385; H 4.313 -1.546 0.657; H 4.003 0.170 0.316; H -1.919 2.542 -1.503; H -3.007 1.237 0.644; H 0.339 3.387 0.902; H -1.373 1.848 2.384; H -0.703 0.689 -3.030; H -2.471 -1.414 0.368; H 2.526 1.898 0.410; H -0.178 -0.555 2.811; H 0.655 -0.876 -0.307; H 0.887 1.078 -1.212"}}}, "run_times": ["r²SCAN single point on a molecule, to choose its spin, in VASP (47 atoms): 68 s on 16 vCPUs (AMD EPYC).", "rev-vdW-DF2 relaxation of a crystal and its cell in VASP (94 atoms): 1,536 s on 16 vCPUs (Intel Xeon).", "rev-vdW-DF2 force constants of a crystal by finite differences in VASP, 11 runs (282 atoms): 2,051 to 4,434 s each on 32 vCPUs (AMD EPYC, Intel Xeon).", "phonons and free energies from the force constants, in Phonopy (94 atoms): 9 s on 4 vCPUs (Intel Xeon).", "single points on a crystal, up to r²SCAN+rVV10, in VASP (94 atoms): 386 s on 16 vCPUs (AMD EPYC).", "single points on a crystal, up to PBE0, in VASP (94 atoms): 3,084 s on 16 vCPUs (AMD EPYC).", "rev-vdW-DF2 single point on a molecule in its crystal's shape, in VASP (47 atoms): 205 s on 16 vCPUs (AMD EPYC).", "a search of a molecule's shapes, with the learned potential OrbMol-v2 (47 atoms): 210 s on 8 vCPUs (AMD EPYC).", "rev-vdW-DF2 relaxation of a molecule in VASP, 3 runs (47 atoms): 816 to 3,356 s each on 16 vCPUs (AMD EPYC).", "rev-vdW-DF2 force constants of a molecule by finite differences in VASP, 4 runs (47 atoms): 1,493 to 2,977 s each on 16 vCPUs (AMD EPYC, Intel Xeon).", "single points on a molecule, up to r²SCAN+rVV10, in VASP (47 atoms): 354 s on 16 vCPUs (AMD EPYC).", "single points on a molecule, up to PBE0, in VASP (47 atoms): 915 s on 16 vCPUs (Intel Xeon)."]}